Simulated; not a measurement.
{"formula": "V4O7F5", "space_group": "P1", "property": "electric field gradients and quadrupole couplings", "method": {"name": "r²SCAN+U (U = 1 eV on V)", "program": "dft", "known_error": "In our tests on 74 crystals, none a known magnet or with a U, 83 quadrupole couplings lay typically 10% from the measured ones, but small ones can be far off, and in four salts with nearly degenerate d orbitals Fe's Mössbauer splittings were mostly 1.6 to 3 times too large."}, "notes": ["The gradients are for atoms at rest. Vzz is the tensor's principal value of largest size. A coupling is the size of eQVzz/h, for the isotope's tabulated quadrupole moment Q (Stone, IAEA, INDC(NDS)-0833, 2021). A site's number counts its element's sites in the structure's order.", "The gradients are those of the magnetic state, whose order, uneven filling of the orbitals or slight distortion can give a site a gradient or an asymmetry that the structure's symmetry forbids. Where it makes a site's atoms differ, the largest is given. An NQR line leaves out the hyperfine field of that order, which would split it.", "The remaining notes are on the crystal's structure and ground state.", "r²SCAN+U can choose the wrong magnetic order, or give one to a crystal that really has none.", "A U can give moments to a compound with one d electron that really has none, as it does the metal SrVO₃, and VO₂, whose ions really pair."], "caution": "Some of these results are doubtful; see the notes after them.", "values": {"sites": {"V1": {"Vzz_1e21_V_per_m2": 8.5, "asymmetry": 0.94, "Vzz_axis": "at 87° to its shortest bond (to O)", "isotope": "51V", "quadrupole_coupling_size_MHz": 10.7, "highest_NQR_line_MHz": 2.08}, "V2": {"Vzz_1e21_V_per_m2": -7.05, "asymmetry": 0.9, "Vzz_axis": "at 41° to its shortest bond (to O)", "isotope": "51V", "quadrupole_coupling_size_MHz": 8.87, "highest_NQR_line_MHz": 1.74}, "V3": {"Vzz_1e21_V_per_m2": 8.52, "asymmetry": 0.95, "Vzz_axis": "at 88° to its shortest bond (to O)", "isotope": "51V", "quadrupole_coupling_size_MHz": 10.7, "highest_NQR_line_MHz": 2.07}, "V4": {"Vzz_1e21_V_per_m2": -2.8, "asymmetry": 0.42, "Vzz_axis": "at 80° to its shortest bond (to O)", "isotope": "51V", "quadrupole_coupling_size_MHz": 3.53, "highest_NQR_line_MHz": 0.742}, "O1": {"Vzz_1e21_V_per_m2": -3.54, "asymmetry": 0.49, "isotope": "17O", "quadrupole_coupling_size_MHz": 2.19, "highest_NQR_line_MHz": 0.631}, "O2": {"Vzz_1e21_V_per_m2": -4.93, "asymmetry": 0.51, "isotope": "17O", "quadrupole_coupling_size_MHz": 3.05, "highest_NQR_line_MHz": 0.875}, "O3": {"Vzz_1e21_V_per_m2": -4.44, "asymmetry": 0.68, "isotope": "17O", "quadrupole_coupling_size_MHz": 2.75, "highest_NQR_line_MHz": 0.767}, "O4": {"Vzz_1e21_V_per_m2": -0.79, "asymmetry": 0.88, "isotope": "17O", "quadrupole_coupling_size_MHz": 0.49, "highest_NQR_line_MHz": 0.132}, "O5": {"Vzz_1e21_V_per_m2": -4.91, "asymmetry": 0.51, "isotope": "17O", "quadrupole_coupling_size_MHz": 3.04, "highest_NQR_line_MHz": 0.872}, "O6": {"Vzz_1e21_V_per_m2": -5.02, "asymmetry": 0.07, "isotope": "17O", "quadrupole_coupling_size_MHz": 3.1, "highest_NQR_line_MHz": 0.93}, "O7": {"Vzz_1e21_V_per_m2": -4.37, "asymmetry": 0.66, "isotope": "17O", "quadrupole_coupling_size_MHz": 2.71, "highest_NQR_line_MHz": 0.758}, "F1": {"Vzz_1e21_V_per_m2": 11.8, "asymmetry": 0.16}, "F2": {"Vzz_1e21_V_per_m2": 12.3, "asymmetry": 0.33}, "F3": {"Vzz_1e21_V_per_m2": 12.6, "asymmetry": 0.24}, "F4": {"Vzz_1e21_V_per_m2": 13.3, "asymmetry": 0.22}, "F5": {"Vzz_1e21_V_per_m2": 13.9, "asymmetry": 0.04}}}, "structure": {"cell": {"a": 5.102, "b": 5.255, "c": 7.308, "alpha": 88.13, "beta": 89.84, "gamma": 89.44}, "sites": [["V", "1a", 0, 0, 0], ["V", "1a", 0.0431, 0.0632, 0.4907], ["V", "1a", 0.4906, 0.5094, 0.0579], ["V", "1a", 0.5643, 0.5344, 0.5609], ["O", "1a", 0.1273, 0.0307, 0.2793], ["O", "1a", 0.2579, 0.3226, 0.994], ["O", "1a", 0.4509, 0.5288, 0.278], ["O", "1a", 0.6231, 0.5319, 0.7777], ["O", "1a", 0.8256, 0.7551, 0.0652], ["O", "1a", 0.8435, 0.318, 0.4827], ["O", "1a", 0.9547, 0.0282, 0.781], ["F", "1a", 0.2466, 0.7461, 0.5709], ["F", "1a", 0.3318, 0.8268, 0.983], ["F", "1a", 0.342, 0.229, 0.576], ["F", "1a", 0.7543, 0.8327, 0.48], ["F", "1a", 0.7565, 0.2516, 0.0781]], "relaxed_in": "r²SCAN+U (U = 1 eV on V)", "starting_structure": "a calculated one from the Materials Project"}, "ground_state": {"method": "r²SCAN+U", "program": "dft", "energy_above_hull_meV_per_atom": 40, "magnetic_order": "antiferromagnetic"}, "notes_on_the_results": {"notes": ["By Löwdin's projections, V1's d orbitals hold 3.15 electrons, and dxy + dx²−y² − (dxz + dyz)/2 − dz² is +0.32, with z along the axis of Vzz; V2's d orbitals hold 3.11 electrons, and dxy + dx²−y² − (dxz + dyz)/2 − dz² is −0.25, with z along the axis of Vzz; V3's d orbitals hold 3.14 electrons, and dxy + dx²−y² − (dxz + dyz)/2 − dz² is +0.32, with z along the axis of Vzz. These counts move charge from anions to cations, so they compare only between sites with like neighbours, and to about 0.03 electron. A positive imbalance makes Vzz more positive, but uneven p orbitals, which aren't counted, often outweigh it.", "Where the asymmetry is near 1, Vzz's sign and axis say little.", "The remaining notes are on the crystal's structure and ground state.", "Another structure of this formula, one from the Materials Project in space group P1 too but with its atoms arranged differently, lies 29 meV per atom below the crystal.", "The electrons with a U may settle in several states, and this is the lowest that a search found in this cell."]}, "run_times": {"this_property": ["r²SCAN+U single point with electric field gradients (32 atoms, 96 k-points, spin-polarised): 3.5 min on 16 vCPUs (Intel Xeon).", "r²SCAN+U single point (32 atoms, 96 k-points, spin-polarised): 4.2 min on 16 vCPUs (Intel Xeon).", "Together these used 2.0 vCPU-hours."]}}